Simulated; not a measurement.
{"formula": "Ba2LuBiO6", "space_group": "R-3", "property": "refractive index and optical absorption", "method": {"name": "r²SCAN by independent particles, moved to HSE06's gap, without excitons, local fields, phonons or spin–orbit coupling", "program": "dft", "known_error": "In our tests on 54 crystals with direct gaps over 1.2 eV, it missed the refractive index measured below the gap by 3% on average, while Abbe numbers were about a quarter too high, and absorption near the edge was often only half the measured."}, "notes": ["If p, d or f levels of Bi form a band edge, spin–orbit coupling mixes them, which can brighten a weak or forbidden transition, though not one that parity forbids.", "r²SCAN puts lutetium's filled 4f level too high, so it may form the valence top here or mix into it, where a real crystal's doesn't.", "The onsets share the error of HSE06's gap. In our tests on 150 semiconductors to which it gave 1 to 4 eV, HSE06 missed the measured gap by 0.3 eV on average, and was up to about 1 eV too narrow in ionic ones.", "The remaining notes are on the crystal's structure and ground state.", "The gap in r²SCAN is typically 20 to 30% too narrow, by our tests."], "structure": {"cell": {"a": 6.038, "c": 14.723}, "sites": [["Ba", "6c", 0, 0, 0.2502], ["Lu", "3a", 0, 0, 0], ["Bi", "3b", 0, 0, 0.5], ["O", "18f", 0.007, 0.4683, 0.2486]], "relaxed_in": "r²SCAN", "starting_structure": "a calculated one from the Materials Project"}, "values": {"refractive_index_at_long_wavelengths": 2.07, "electronic_permittivity": 4.28, "refractive_index_at_589_nm": 2.13, "refractive_index_at_589_nm_by_polarisation": {"across c": 2.14, "along c": 2.13}, "birefringence_at_long_wavelengths": 0.011, "birefringence_at_589_nm": 0.011, "abbe_number": 20, "onset_of_direct_absorption_at_1_per_μm_eV": 3.57, "onset_above_band_gap_eV": 0.19, "onset_of_direct_absorption_at_10_per_μm_eV": 4.04, "direct_absorption_at_589_nm_per_μm": 0, "efficiency_of_an_ideal_solar_cell_0.5_μm_thick_by_direct_absorption_percent": 1.0}, "ground_state": {"method": "r²SCAN", "program": "dft", "energy_above_hull_meV_per_atom": 0, "magnetic_order": "none"}, "notes_on_the_results": {"notes": ["Every transition is moved up by 1.01 eV, which makes the least direct gap 3.52 eV, as in HSE06. The band gap in HSE06 is 3.38 eV, and without phonons nothing is absorbed between the two.", "The transition across r²SCAN's least direct gap, at Γ, is forbidden or nearly so: its Kane energy 2|p|²/m is under 0.01 eV. The first transition at that point whose mean Kane energy is 1 eV or more lies 0.05 eV higher.", "The polarisations' onsets lie close together: their spread, from where one reaches 1 per μm to where all do, is 0.03 eV.", "Up to 11 eV, the mean ε₂, smoothed, has peaks of 4.3 at 4.4 eV and 6.9 at 7.8 eV."]}, "run_times": {"this_property": ["HSE06 single point with band energies (10 atoms, 4×4×4 k-mesh, bands at 2 k-points): 15 s on 16 vCPUs (AMD EPYC).", "r²SCAN single point with independent-particle optics, 2 runs (10 atoms, 5×5×5 k-mesh): 10 s (1 k-point for the optics, 32 empty bands) and 8.6 min (48 empty bands) on 4 vCPUs (Intel Xeon).", "Together these used 39 vCPU-minutes."]}}